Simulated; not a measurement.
{"formula": "Mg2CoI6", "space_group": "P-31m", "property": "relaxed structure and formation energy", "method": {"name": "r²SCAN+U+rVV10 (U = 2.3 eV on Co)", "program": "our DFT code", "known_error": "On oxides and halides with a U in our tests, it missed measured formation enthalpies by 0.03 eV per atom and volumes by 2% on average. Its competing phases and elements may have used any of our builds. Put on one zero, their energies agreed within 0.13 meV per atom in nine of ten, but about one magnetic run in fifty ended in another state."}, "notes": ["A learned potential took the relaxation's first steps, and DFT finished it. No distortion of lower symmetry was looked for, except any that an order of spins or orbitals brings, so the crystal may be unstable against one.", "The values with spin–orbit coupling rest on a further run, with no atom moved and the spins started along c. All the others leave it out. In our tests on six compounds, our DFT code and VASP differed by 0.01 eV per atom on average in the coupling's effect on the formation energy.", "The hull is built from a list of measured and predicted phases of these elements, in the same method. Most of those were relaxed by a learned potential and then loosely by DFT, which in a few left the potential's cell as it was.", "The energies of the metals with a U, and of O₂, F₂ and Cl₂, each have a shift that is fitted to measured formation enthalpies.", "The formation energy is relative to hcp Mg, Co's fitted energy and solid I₂.", "Our list of phases has no other structure of this formula, so none was compared.", "Its gap is called direct or indirect in the zone of the magnetic cell, which is twice as large as the crystal's primitive cell and folds its bands.", "In our tests on five chlorides and bromides, the gap in r²SCAN with a U was up to 1.5 eV too narrow.", "With spin–orbit coupling a gap in r²SCAN+U+rVV10 is usually too narrow, so it needn't be nearer the real one than the gap without.", "r²SCAN+U+rVV10 can choose the wrong magnetic order, or give one to a crystal that really has none."], "caution": "Some of these results are doubtful; see the notes after them.", "structure": {"cell": {"a": 7.131, "c": 6.816}, "sites": [["Mg", "2c", "1/3", "2/3", 0], ["Co", "1a", 0, 0, 0], ["I", "6k", 0.3254, 0, 0.2397]], "relaxed_in": "r²SCAN+U+rVV10 (U = 2.3 eV on Co)", "before_relaxation": {"source": "a calculated one from the Alexandria database", "space_group": "P-31m", "cell": {"a": 7.196, "c": 7.701}, "sites": [["Mg", "2c", "1/3", "2/3", 0], ["Co", "1a", 0, 0, 0], ["I", "6k", 0.3214, 0, 0.2107]]}}, "values": {"formation_energy_eV_per_atom": -0.902, "energy_above_hull_meV_per_atom": 5, "band_gap_eV": 2.23, "gap_is_direct": true, "least_direct_gap_eV": 2.23, "density_g_per_cm3": 4.81, "volume_Å3_per_atom": 33.35, "magnetic_order": "antiferromagnetic", "kind_of_order_is_decided_in_this_method": true, "net_moment_μB_per_formula_unit": 0.0, "formation_energy_with_spin_orbit_eV_per_atom": -0.884, "band_gap_with_spin_orbit_eV": 1.92, "dimensions_of_bonding": 2, "is_polar": false, "nearest_neighbours_Å": {"Co–I": 2.84, "Mg–I": 2.91}, "neighbours": {"Mg": "6 I at 2.91 Å [MgI₆ octahedron]", "Co": "6 I at 2.84 Å [CoI₆ octahedron]", "I": "1 Co at 2.84 Å and 2 Mg at 2.91 Å"}, "lowest_mixture_of_other_formulas": [{"formula": "MgI2", "space_group": "P-3m1", "share_of_atoms": 0.667, "formation_energy_eV_per_atom": -1.223, "structure_is_from": "the Materials Project"}, {"formula": "CoI2", "space_group": "P-3m1", "share_of_atoms": 0.333, "formation_energy_eV_per_atom": -0.276, "structure_is_from": "the Materials Project"}], "energy_above_that_mixture_meV_per_atom": 5}, "notes_on_the_results": {"notes": ["Through its 6 I, Mg shares edges with 3 Mg and 3 Co. Through its 6 I, Co shares edges with 6 Mg.", "The strongest bonds, judged by their lengths, form layers, and the shortest contact between those is I–I at 4.24 Å.", "Occupations of the d shells' natural orbitals, out of 1 for each spin, with U = 2.3 eV on Co: Co, majority 1.00 × 5 and minority 0.99 × 2, 0.17 × 2, 0.03.", "The electrons with a U may settle in several states, and this is the lowest that a search found in this cell.", "Its band edges weren't searched for again with spin–orbit coupling, so its gap with that may be too wide."]}, "run_times": {"relaxation_and_ground_state": ["The learned potential PET-OMat, first guess at the structure, which DFT may not use (9 atoms): 15 s on 4 vCPUs (AMD EPYC).", "Our DFT code, r²SCAN+U+rVV10 single point, 12 runs: from 10 s (9 atoms, 3×3×3 k-mesh, light settings) to 32 s (18 atoms, 12 k-points, spin-polarised, light settings) on 4 vCPUs (Intel Xeon), summing to 4.3 min.", "Our DFT code, r²SCAN+U+rVV10 single point, 3 runs (18 atoms, 32 k-points, spin-polarised, light settings): 12 to 19 s each on 16 vCPUs (Intel Xeon), summing to 45 s.", "Our DFT code, r²SCAN+U+rVV10 search for the lowest filling of the orbitals, 2 runs (2×2×2 k-mesh, spin-polarised, light settings): 37 s (18 atoms) and 76 s (9 atoms) on 4 vCPUs (Intel Xeon).", "Our DFT code, r²SCAN+U+rVV10 relaxation, 4 runs (spin-polarised): from 11 s (9 atoms, 4×4×4 k-mesh, 4 steps) to 32 s (18 atoms, 75 k-points, 2 steps) on 16 vCPUs (Intel Xeon), summing to 73 s.", "Our DFT code, r²SCAN+U+rVV10 single point with band energies, 3 runs (18 atoms, spin-polarised): from 19 s (12 k-points, bands at 7 k-points) to 35 s (75 k-points, bands at 28 k-points) on 16 vCPUs (Intel Xeon), summing to 75 s.", "Our DFT code, r²SCAN+U+rVV10+SOC single point with band energies (18 atoms, 12 k-points, bands at 7 k-points): 39 s on 16 vCPUs (Intel Xeon).", "Together these used 88 vCPU-minutes."]}}